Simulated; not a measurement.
{"formula": "Rb4La3PuSe8", "space_group": "R-3m", "property": "effective masses", "method": {"name": "r²SCAN+rVV10 without spin–orbit coupling or phonons, as the bare bands' conductivity masses, averaged over each edge's carriers at 300 K", "program": "The DFT code and BoltzTraP2 26.3.1"}, "notes": ["A carrier's mass is the harmonic mean over directions.", "The distance to the next band is the least at one k-point, among the states within 0.1 eV of the edge.", "The masses are averaged over magnetic domains.", "A density-of-states mass is that of one band with both spins which would hold as many carriers.", "The moments are held in their order, which a real crystal may have lost at 300 K. Another order, even of nearly the same energy, can halve or double a heavy mass.", "Values are capped at 50 mₑ. A heavier mass is only rough, and the interpolation's noise can make it far too light.", "The calculated cell is nearly 4 copies of a smaller one. That folds the bands, so the next band can be the same one, brought from another wavevector.", "In reality an actinide's 5f bands are much changed by spin–orbit coupling and by correlation, which are left out, so the figures for any edge that is made of them are only a rough guide.", "The remaining notes are on the crystal's structure and ground state.", "A partly filled 5f shell has several states in r²SCAN, and a calculation can end in one that is up to 0.1 eV per atom above the lowest, with another gap and another ranking of the magnetic orders.", "r²SCAN puts the filled 5f levels of plutonium too high and the empty ones too low, so the real gap may be much wider than r²SCAN's.", "With spin–orbit coupling a gap in r²SCAN+rVV10 is usually too narrow, so it needn't be nearer the real one than the gap without.", "r²SCAN+rVV10 can choose the wrong magnetic order, or give one to a crystal that really has none."], "caution": "Some of these results are doubtful; see the notes after them.", "values": {"electron_mass_mₑ": 12, "electron_masses_by_direction_mₑ": {"in the ab plane": 8.2, "along c": "over 50"}, "electron_density_of_states_mass_mₑ": 8.6, "effective_density_of_conduction_states_at_300_K_per_cm3": 6.3e+20, "distance_to_the_next_conduction_band_of_its_spin_eV": 0.0, "distance_to_the_conduction_bottom_of_the_other_spin_eV": 0.68, "hole_mass_mₑ": "over 50", "hole_masses_by_direction_mₑ": {"in the ab plane": "over 50", "along c": "over 50"}, "hole_density_of_states_mass_mₑ": 12, "effective_density_of_valence_states_at_300_K_per_cm3": 1.1e+21, "distance_to_the_next_valence_band_of_its_spin_eV": 0.08, "distance_to_the_valence_top_of_the_other_spin_eV": 1.02}, "structure": {"cell": {"a": 8.824, "c": 23.618}, "sites": [["Rb", "3a", 0, 0, 0], ["Rb", "9e", 0.5, 0, 0], ["La", "9d", 0.5, 0, 0.5], ["Pu", "3b", 0, 0, 0.5], ["Se", "6c", 0, 0, 0.2353], ["Se", "18h", 0.1638, 0.8362, 0.5676]], "relaxed_in": "r²SCAN+rVV10", "starting_structure": "a calculated one from the Alexandria database"}, "ground_state": {"method": "r²SCAN+rVV10", "program": "dft", "energy_above_hull_meV_per_atom": 1, "magnetic_order": "ferromagnetic", "kind_of_order_is_decided_in_this_method": false}, "notes_on_the_results": {"notes": ["Electrons: 8.23 mₑ in the ab plane and over 160 along c, with a harmonic mean of 12.0. Their density-of-states mass, that of one band with both spins which would hold as many carriers as all their valleys do, is 8.59 mₑ. At the edge's own wavevector, the next band of its spin lies 0.14 eV higher. Among the states within 0.1 eV of the edge, that vertical distance falls to zero. The other spin's edge lies about 0.68 eV higher.", "Holes: 310 mₑ in the ab plane and 1100 along c, with a harmonic mean of 400. Their density-of-states mass, that of one band with both spins which would hold as many carriers as all their valleys do, is 12.3 mₑ. At the edge's own wavevector, the next band of its spin lies 0.08 eV lower. Among the states within 0.1 eV of the edge, that vertical distance is no smaller. The other spin's edge lies about 1.02 eV lower.", "The gap of these bands, 0.96 eV, is well under HSE06's, 2.48, so their edges may be other states than the real ones, or have other shapes.", "The remaining notes are on the crystal's structure and ground state.", "The ground state's moments on plutonium are the spins alone, without the orbital moments that spin–orbit coupling brings. The real moments on plutonium, and their order, may be quite different, or they may vanish.", "The magnetic order is undecided, since the lowest states are too close to rank with confidence."], "on_the_method": {"known_error": "We have no test on magnets or on bands as narrow as its electrons' and holes', whose masses depend strongly on the functional, and whose real carriers often hop as small polarons."}}, "run_times": {"this_property": ["r²SCAN+rVV10 single point with band energies, 5 runs (16 atoms, 72 k-points, spin-polarised): from 51 s (bands at 1 k-point) to 13 min (bands at 320 k-points) on 16 vCPUs, summing to 31 min.", "BoltzTraP2, band interpolation and Boltzmann transport (16 atoms, 6 bands, 245 irreducible k-points): 3 s on 4 vCPUs (Intel Xeon).", "Together these used 8.3 vCPU-hours."]}}